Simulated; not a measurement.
{"formula": "K2TiO3", "space_group": "Cmcm", "property": "point defect", "of": {"defect": "Cr on Ti's site"}, "method": {"name": "r²SCAN supercell at one k-point, searched from several starting structures in PBEsol, corrected for its size, and set against HSE06's band edges", "program": "VASP 6.6.1, with our DFT code for the band edges and the permittivity, and pydefect 0.10.1 for the correction", "known_error": "Twenty-nine levels of Ti to Cu, nearly all in tetrahedral semiconductors, were 0.2 eV from measured ones on average, but both in gaps of over 3.5 eV were 0.8 too high; formation energies were 0.5 eV off for Schottky and Frenkel pairs, nearly all in halides, and a like calculation of neutral oxygen vacancies was 0.8 eV off."}, "notes": ["Charges from +2 to −2 were calculated, in a supercell of 72 atoms whose images lie 10.0 Å apart. There, at one mean-value k-point, away from Γ, VASP relaxed 29 defect structures with PBEsol, and then, with r²SCAN, the best at each charge that the defect held. A relaxation stops, often at its first step in the second functional, once it is predicted to gain under 4 meV more in the first or 8 meV in the second, and that gain is counted. One that runs out of steps may have up to 50 meV left. The size correction (after Kumagai and Oba) uses a static permittivity of 7 to 24 by axis.", "The remaining notes are on the crystal's structure and ground state.", "In a wide-gap oxide of Ti, V, Nb, Ta, Mo or W, the gap in r²SCAN is typically 0 to 15% below the measured edge of absorption, by our tests."], "caution": "Some of these results are doubtful; see the notes after them.", "values": {"host_band_gap_eV": 5.19, "stable_charges": [2, 1, 0, -1], "transition_levels": [{"charges": "+2/+1", "above_valence_band_eV": 0.52, "below_conduction_band_eV": 4.67}, {"charges": "+1/0", "above_valence_band_eV": 2.57, "below_conduction_band_eV": 2.62}, {"charges": "0/-1", "above_valence_band_eV": 3.99, "below_conduction_band_eV": 1.2}], "formation_energy_with_fermi_level_at_valence_band_top_eV": {"+2": -2.87, "+1": -2.35, "0": 0.21, "-1": 4.21}, "formation_energy_with_fermi_level_in_mid_gap_eV": 0.21, "growth_for_these_energies": {"favours_the_defect": "most", "chemical_potentials_from_elements_at_0_K_eV": {"Cr": -1.53, "Ti": -5.01}, "in_equilibrium_with": ["solid K₃CrO₄ from Alexandria", "solid KCrO₂ from the Materials Project"]}, "unpaired_electrons": {"+2": 0, "+1": 1, "0": 2, "-1": 3}, "capture_of_a_carrier": {"charge_before": 1, "captures": "electron", "zero_phonon_line_eV": 2.63, "relaxation_energy_eV": 1.18, "mean_phonon_energy_meV": 78, "huang_rhys_factor": 15.1, "classical_barrier_to_nonradiative_capture_eV": 0.44, "emission_peak_if_radiative_eV": 1.45, "emission_width_at_300_K_eV": 0.75}}, "structure": {"cell": {"a": 10.029, "b": 6.955, "c": 5.446}, "sites": [["K", "8g", 0.1624, 0.1482, 0.25], ["Ti", "4c", 0, 0.5852, 0.25], ["O", "4c", 0, 0.8379, 0.25], ["O", "8e", 0.3737, 0, 0]], "relaxed_in": "r²SCAN", "starting_structure": "a calculated one from the Materials Project"}, "ground_state": {"method": "r²SCAN", "program": "our DFT code", "energy_above_hull_meV_per_atom": 0, "magnetic_order": "none"}, "notes_on_the_results": {"notes": ["Aligned by the mean electrostatic potential, HSE06's valence-band top lies 0.69 eV below r²SCAN's, and its conduction-band bottom 0.54 eV above r²SCAN's, whose gap is 3.96 eV with the supercell's settings. Unless it is said below, a deep level stays put while those edges move, so its depth changes by that edge's shift.", "At a charge of +2, it has 5 O at 1.63 to 1.79 Å, where Ti had 5 O at 1.76 to 1.95 Å. At a charge of +1, with one unpaired electron and 88% of the atoms' spin on one Cr, it has 5 O at 1.64 to 1.85 Å, where Ti had 5 O at 1.76 to 1.95 Å. At a charge of 0, with two unpaired electrons and 93% of the atoms' spin on one Cr, it has 5 O at 1.73 to 1.99 Å, where Ti had 5 O at 1.76 to 1.95 Å. At a charge of −1, with three unpaired electrons and 93% of the atoms' spin on one Cr, it has 5 O at 1.84 to 1.98 Å, where Ti had 5 O at 1.76 to 1.95 Å.", "At a charge of +1 the defect can capture an electron from the conduction-band bottom, which frees 2.63 eV. The atoms then move, by 3.1 amu^½ Å in mass-weighted distance, and give 1.18 eV to phonons, so the emission peaks at 1.45 eV. Of that relaxation, 0.46 eV is the correction for the cell's size, mostly for the ions' polarisation beyond it. The motion and its forces are only those within the cell. By the forces that set off that motion, the phonons' mean energy is 78 meV, and so the Huang–Rhys factor is 15. That makes the band 0.71 eV wide at half its height in the cold, and 0.75 eV at 300 K. The two states' parabolas cross 0.44 eV up, which is the classical barrier to capture without light. Any error in HSE06's gap passes into these energies. Stiff modes rule the phonons' mean energy, so the Huang–Rhys factor is a lower bound. This isn't the light of a transition within Cr's own d or f shells, which wasn't calculated. The electron is taken from its band's edge, though by this method it first traps itself in this crystal, by 0.59 eV, which would lower the zero-phonon line by as much. In our tests in GaN, this method's emission peaks were 0.15 to 0.9 eV too low.", "At a charge of +2 and 0 at least one starting structure didn't settle, or rearranged the whole cell, and is left out. Where Cr has a partly filled d or f shell, its levels are less sure, since r²SCAN misplaces such a shell.", "With the Fermi level at the valence-band top, the formation energy is 11.97 eV at a charge of −2. By these runs that charge is never stable, and in a larger cell the defect may not keep it.", "O₂ is taken as no richer than at 1000 K and 1 bar, and all else is at 0 K. With the Fermi level less than 2.35 eV above the valence-band top, or less than 0.98 eV below the conduction-band bottom, its energy is below zero, so it would form until it had pushed the Fermi level back.", "The level (+2/+1) lies inside r²SCAN's own valence band, and would leave the gap if it moved with that edge to HSE06's. By this method, the last hole at a charge of +2 is bound hardly more deeply, if at all, than one that traps itself in the perfect crystal, which gains 0.72 eV with its self-interaction avoided. So it may belong or pass to the host, and that charge may not be stable. Only the nearest neighbours are listed, so longer bonds may be left out. In such a compound of Ti, HSE06's gap may be too wide as well as too narrow, and the levels' depths err with it. The edges' error also passes into the formation energies of charged states, and of those with a shallow or localised carrier."]}, "run_times": {"this_property": ["Our DFT code, r²SCAN single point (12 atoms, 75 k-points): 8 s on 4 vCPUs (AMD EPYC).", "Our DFT code, HSE06 single point with band energies (12 atoms, 36 k-points, bands at 2 k-points): 36 s on 16 vCPUs (AMD EPYC).", "Our DFT code, r²SCAN single point with band energies (12 atoms, 90 k-points, bands at 4 k-points): 8 s on 4 vCPUs (AMD EPYC).", "Our DFT code, r²SCAN DFPT Γ-point phonons, permittivity and Born charges with their ground state (12 atoms, 75 k-points, further k-points of its own for the field's response): 27 s on 16 vCPUs (AMD EPYC).", "pydefect, finite-size charge corrections, 26 runs: 2 to 4 s each on 4 vCPUs, summing to 58 s.", "Its runs, timed or not, include those on the perfect crystal, and any on an element, but not those behind its hull of competing phases."]}}